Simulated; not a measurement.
{"series": "Core levels after adsorption of compounds of Ti on hydroxylated monoclinic HfO₂(-111), with 2.3 terminal OH and 2.3 bridging OH per nm²", "what_changes": "the ligands", "about": "These values are gathered from the members' own records, and the series may have further members that aren't given here. A pair of members is compared in the methods that have both. The methods disagree on it if two put it in opposite orders, each by more than any stated margin, and it's otherwise too close to tell if one is within that margin. Signs are counted likewise. A percentage is null where the mean size is within the margin. Agreement between methods doesn't show that they're right.", "quantities": [{"quantity": "Ti 2p3/2 binding energy from the clean face's vacuum level, in eV", "methods_and_checks": ["Plane-wave PAW DFT in VASP 6.6.1, as the difference of total energies with and without a core hole, corrected on a surface for the hole's periodic images. Each functional takes the same structure, which r²SCAN+rVV10 in our DFT code relaxed, mostly from a learned potential's proposal. Each element's binding energies are tied to one measured line, so the functionals' agreement on their size shows little, and it's their changes between members that test them. The runs have a frozen core, and on our test molecules r²SCAN's 2p shifts of Al, Si, P and S were on average 6 to 7% larger than all-electron PySCF's, by up to 0.6 eV, and some metals' were off by as large a share or more. A small shift whose initial- and final-state parts nearly cancel can be off by a larger one. A member with unlike atoms of an element gives the sort that its note names. Unless the quantity names an element, that atom can be of another element from one member to the next, as the one that binds comes first. Outside metals each face has its own zero, its vacuum level, so a change of binding energy between faces includes that of their potentials, and spectra wouldn't show it as it stands. Members can differ in their site and coverage, and their own records have the known errors."], "members": [{"member": "TiF4", "note": "2p3/2 of Ti in TiF4, bonded to 4 F, and to 2 O of the surface; its own record has a doubt; its sort is unchecked against measurements. Its energy was slow to settle, probably as electrons drifted into a level that the hole pulls down, so every functional's value may include some or all of that transfer. Its values, but for PBEsol's, are from a second start, which stops sooner, with less transfer of electrons, and where a transfer is real the first may be the better.", "r²SCAN": 464.24, "HSE06": 464.66, "PBEsol": 463.76}, {"member": "TiCl4", "note": "2p3/2 of Ti in TiCl4, bonded to 4 Cl, and to O of the surface; its own record has a doubt; its sort is unchecked against measurements. Its energy was slow to settle, probably as electrons drifted into a level that the hole pulls down, so every functional's value may include some or all of that transfer.", "r²SCAN": 463.06, "HSE06": 463.24, "PBEsol": 462.61}, {"member": "TiI4", "note": "Its energy was slow to settle, probably as electrons drifted into a level that the hole pulls down, so every functional's value may include some or all of that transfer.", "HSE06": 462.25, "PBEsol": 461.83}, {"member": "Ti(OMe)4", "note": "2p3/2 of Ti in Ti(OMe)4, bonded to 4 O, and to O of the surface; its own record has a doubt; its sort is unchecked against measurements. Its energy was slow to settle, probably as electrons drifted into a level that the hole pulls down, so every functional's value may include some or all of that transfer.", "HSE06": 463.57, "PBEsol": 462.83}, {"member": "Ti(OiPr)4", "note": "2p3/2 of Ti in Ti(OiPr)4, bonded to 4 O, and to 2 O of the surface; its own record has a doubt; its sort is unchecked against measurements", "r²SCAN": 462.57, "HSE06": 462.8, "PBEsol": 462.19}]}, {"quantity": "shift of the named atom's line from the free molecule's, in eV", "methods_and_checks": ["Plane-wave PAW DFT in VASP 6.6.1, as the difference of total energies with and without a core hole, corrected on a surface for the hole's periodic images. Each functional takes the same structure, which r²SCAN+rVV10 in our DFT code relaxed, mostly from a learned potential's proposal. Each element's binding energies are tied to one measured line, so the functionals' agreement on their size shows little, and it's their changes between members that test them. The runs have a frozen core, and on our test molecules r²SCAN's 2p shifts of Al, Si, P and S were on average 6 to 7% larger than all-electron PySCF's, by up to 0.6 eV, and some metals' were off by as large a share or more. A small shift whose initial- and final-state parts nearly cancel can be off by a larger one. A member with unlike atoms of an element gives the sort that its note names. Unless the quantity names an element, that atom can be of another element from one member to the next, as the one that binds comes first. Outside metals each face has its own zero, its vacuum level, so a change of binding energy between faces includes that of their potentials, and spectra wouldn't show it as it stands. Members can differ in their site and coverage, and their own records have the known errors."], "members": [{"member": "TiF4", "note": "2p3/2 of Ti in TiF4, bonded to 4 F, and to 2 O of the surface; counted from free TiF4's Ti bonded to 4 F; its own record has a doubt; its sort is unchecked against measurements. Its energy was slow to settle, probably as electrons drifted into a level that the hole pulls down, so every functional's value may include some or all of that transfer. Its values, but for PBEsol's, are from a second start, which stops sooner, with less transfer of electrons, and where a transfer is real the first may be the better.", "r²SCAN": -3.13, "HSE06": -2.98, "PBEsol": -3.18}, {"member": "TiCl4", "note": "2p3/2 of Ti in TiCl4, bonded to 4 Cl, and to O of the surface; counted from free TiCl4's Ti bonded to 4 Cl; its own record has a doubt; its sort is unchecked against measurements. Its energy was slow to settle, probably as electrons drifted into a level that the hole pulls down, so every functional's value may include some or all of that transfer.", "r²SCAN": -1.9, "HSE06": -1.72, "PBEsol": -1.94}, {"member": "TiI4", "note": "Its energy was slow to settle, probably as electrons drifted into a level that the hole pulls down, so every functional's value may include some or all of that transfer.", "HSE06": -0.83, "PBEsol": -0.98}, {"member": "Ti(OMe)4", "note": "2p3/2 of Ti in Ti(OMe)4, bonded to 4 O, and to O of the surface; counted from free Ti(OMe)4's Ti bonded to 4 O; its own record has a doubt; its sort is unchecked against measurements. Its energy was slow to settle, probably as electrons drifted into a level that the hole pulls down, so every functional's value may include some or all of that transfer.", "HSE06": 0.74, "PBEsol": 0.52}, {"member": "Ti(OiPr)4", "note": "2p3/2 of Ti in Ti(OiPr)4, bonded to 4 O, and to 2 O of the surface; counted from free Ti(OiPr)4's Ti bonded to 4 O; its own record has a doubt; its sort is unchecked against measurements", "r²SCAN": 0.28, "HSE06": 0.33, "PBEsol": 0.21}]}, {"quantity": "shift from the substrate's own line, of a surface atom that the species has changed, in eV", "methods_and_checks": ["Plane-wave PAW DFT in VASP 6.6.1, as the difference of total energies with and without a core hole, corrected on a surface for the hole's periodic images. Each functional takes the same structure, which r²SCAN+rVV10 in our DFT code relaxed, mostly from a learned potential's proposal. Each element's binding energies are tied to one measured line, so the functionals' agreement on their size shows little, and it's their changes between members that test them. The runs have a frozen core, and on our test molecules r²SCAN's 2p shifts of Al, Si, P and S were on average 6 to 7% larger than all-electron PySCF's, by up to 0.6 eV, and some metals' were off by as large a share or more. A small shift whose initial- and final-state parts nearly cancel can be off by a larger one. A member with unlike atoms of an element gives the sort that its note names. Unless the quantity names an element, that atom can be of another element from one member to the next, as the one that binds comes first. Outside metals each face has its own zero, its vacuum level, so a change of binding energy between faces includes that of their potentials, and spectra wouldn't show it as it stands. Members can differ in their site and coverage, and their own records have the known errors."], "members": [{"member": "TiF4", "note": "4f7/2 of surface Hf bonded to 6 O, and to F of the species; its sort is unchecked against measurements", "r²SCAN": 0.2, "HSE06": 0.22, "PBEsol": 0.19}, {"member": "TiCl4", "note": "4f7/2 of surface Hf bonded to 6 O, and to Cl of the species; its sort is unchecked against measurements", "r²SCAN": 0.01, "HSE06": 0.03, "PBEsol": 0.0}, {"member": "TiI4", "note": "4f7/2 of surface Hf bonded to 6 O, and to I of the species; its sort is unchecked against measurements", "r²SCAN": 0.15, "HSE06": 0.18, "PBEsol": 0.12}, {"member": "Ti(OMe)4", "note": "4f7/2 of surface Hf bonded to 6 O, and to O of the species; its sort is unchecked against measurements", "r²SCAN": 0.18, "HSE06": 0.21, "PBEsol": 0.16}, {"member": "Ti(OiPr)4", "note": "4f7/2 of surface Hf bonded to 6 O, and to O of the species; its own record has a doubt; its sort is unchecked against measurements", "r²SCAN": -0.03, "HSE06": -0.01, "PBEsol": -0.04}], "agreement": {"margin": 0.1, "all methods": {"on_each_member's_sign": {"agree": 3, "disagree": 0, "too_close_to_tell": 2}, "on_each_pair's_order": {"agree": 6, "disagree": 0, "too_close_to_tell": 4}}, "HSE06 against r²SCAN": {"on_each_member's_sign": {"agree": 3, "disagree": 0, "too_close_to_tell": 2}, "on_each_pair's_order": {"agree": 6, "disagree": 0, "too_close_to_tell": 4}, "mean_difference": 0.024, "mean_absolute_difference_as_percent_of_the_mean_size": 21.1, "mean_absolute_difference_in_changes_between_members_as_percent_of_their_mean_size": 4.8}, "PBEsol against r²SCAN": {"on_each_member's_sign": {"agree": 3, "disagree": 0, "too_close_to_tell": 2}, "on_each_pair's_order": {"agree": 6, "disagree": 0, "too_close_to_tell": 4}, "mean_difference": -0.016, "mean_absolute_difference_as_percent_of_the_mean_size": 14.0, "mean_absolute_difference_in_changes_between_members_as_percent_of_their_mean_size": 7.9}}}, {"quantity": "O 1s binding energy from the clean face's vacuum level, in eV", "methods_and_checks": ["Plane-wave PAW DFT in VASP 6.6.1, as the difference of total energies with and without a core hole, corrected on a surface for the hole's periodic images. Each functional takes the same structure, which r²SCAN+rVV10 in our DFT code relaxed, mostly from a learned potential's proposal. Each element's binding energies are tied to one measured line, so the functionals' agreement on their size shows little, and it's their changes between members that test them. The runs have a frozen core, and on our test molecules r²SCAN's 2p shifts of Al, Si, P and S were on average 6 to 7% larger than all-electron PySCF's, by up to 0.6 eV, and some metals' were off by as large a share or more. A small shift whose initial- and final-state parts nearly cancel can be off by a larger one. A member with unlike atoms of an element gives the sort that its note names. Unless the quantity names an element, that atom can be of another element from one member to the next, as the one that binds comes first. Outside metals each face has its own zero, its vacuum level, so a change of binding energy between faces includes that of their potentials, and spectra wouldn't show it as it stands. Members can differ in their site and coverage, and their own records have the known errors."], "members": [{"member": "Ti(OMe)4", "note": "1s of O in Ti(OMe)4, bonded to C and Ti, and to Hf of the surface; its sort is unchecked against measurements", "r²SCAN": 537.39, "HSE06": 537.44, "PBEsol": 537.44}, {"member": "Ti(OiPr)4", "note": "1s of O in Ti(OiPr)4, bonded to C and Ti, and to Hf of the surface; its own record has a doubt; its sort is unchecked against measurements", "r²SCAN": 536.11, "HSE06": 536.12, "PBEsol": 536.21}], "agreement": {"margin": 0.1, "all methods": {"on_each_member's_sign": {"agree": 2, "disagree": 0}, "on_each_pair's_order": {"agree": 1, "disagree": 0}}, "HSE06 against r²SCAN": {"on_each_member's_sign": {"agree": 2, "disagree": 0}, "on_each_pair's_order": {"agree": 1, "disagree": 0}, "mean_difference": 0.03, "mean_absolute_difference_as_percent_of_the_mean_size": 0.0, "mean_absolute_difference_in_changes_between_members_as_percent_of_their_mean_size": 3.1}, "PBEsol against r²SCAN": {"on_each_member's_sign": {"agree": 2, "disagree": 0}, "on_each_pair's_order": {"agree": 1, "disagree": 0}, "mean_difference": 0.075, "mean_absolute_difference_as_percent_of_the_mean_size": 0.0, "mean_absolute_difference_in_changes_between_members_as_percent_of_their_mean_size": 3.9}}}, {"quantity": "C 1s binding energy from the clean face's vacuum level, in eV", "methods_and_checks": ["Plane-wave PAW DFT in VASP 6.6.1, as the difference of total energies with and without a core hole, corrected on a surface for the hole's periodic images. Each functional takes the same structure, which r²SCAN+rVV10 in our DFT code relaxed, mostly from a learned potential's proposal. Each element's binding energies are tied to one measured line, so the functionals' agreement on their size shows little, and it's their changes between members that test them. The runs have a frozen core, and on our test molecules r²SCAN's 2p shifts of Al, Si, P and S were on average 6 to 7% larger than all-electron PySCF's, by up to 0.6 eV, and some metals' were off by as large a share or more. A small shift whose initial- and final-state parts nearly cancel can be off by a larger one. A member with unlike atoms of an element gives the sort that its note names. Unless the quantity names an element, that atom can be of another element from one member to the next, as the one that binds comes first. Outside metals each face has its own zero, its vacuum level, so a change of binding energy between faces includes that of their potentials, and spectra wouldn't show it as it stands. Members can differ in their site and coverage, and their own records have the known errors."], "members": [{"member": "Ti(OMe)4", "note": "1s of C in Ti(OMe)4, bonded to 3 H and O; the mean of 3 at 291.83 and 1 at 292.65 in r²SCAN; its sort is unchecked against measurements", "r²SCAN": 292.03, "HSE06": 292.1, "PBEsol": 291.93}, {"member": "Ti(OiPr)4", "note": "1s of C in Ti(OiPr)4, bonded to H, O and 2 C; its own record has a doubt; its sort is unchecked against measurements", "r²SCAN": 291.2, "HSE06": 291.25, "PBEsol": 291.22}], "agreement": {"margin": 0.1, "all methods": {"on_each_member's_sign": {"agree": 2, "disagree": 0}, "on_each_pair's_order": {"agree": 1, "disagree": 0}}, "HSE06 against r²SCAN": {"on_each_member's_sign": {"agree": 2, "disagree": 0}, "on_each_pair's_order": {"agree": 1, "disagree": 0}, "mean_difference": 0.06, "mean_absolute_difference_as_percent_of_the_mean_size": 0.0, "mean_absolute_difference_in_changes_between_members_as_percent_of_their_mean_size": 2.4}, "PBEsol against r²SCAN": {"on_each_member's_sign": {"agree": 2, "disagree": 0}, "on_each_pair's_order": {"agree": 1, "disagree": 0}, "mean_difference": -0.04, "mean_absolute_difference_as_percent_of_the_mean_size": 0.0, "mean_absolute_difference_in_changes_between_members_as_percent_of_their_mean_size": 14.5}}}]}